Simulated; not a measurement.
{"material": "amorphous Si₀.₉Zr₀.₁O₂ on GaAs", "family": "amorphous insulators on silicon, germanium and other cubic channels", "design": {"channel": "GaAs", "host": "Si", "guest": "Zr", "share": 0.1, "nitrogen": 0}, "what": "one periodic stack of amorphous Si₀.₉Zr₀.₁O₂ and GaAs(001), with two interfaces", "formula": "Ga48Zr5As40O108Si43", "method": "A stack is periodic, with two abrupt interfaces on GaAs(001), and has no native oxide, interlayer, hydrogen or fixed charge. Both of the channel's faces end in Ga. The insulator has just enough extra anions to take the electrons of the faces' cut bonds. The insulator was melted and quenched between the faces by the learned potential PET-MAD, with every mass set to 25 u, under restraints that keep the channel whole, its back bonds free of anions, the anions apart and the film unpolarised. Then r²SCAN relaxed it for up to about eight steps at one k-point, with the channel's inner planes held, and lined up the two sides by the potentials at their atoms. The insulator's edges are medians over 6 cells of the glass alone, which PET-MAD quenched and r²SCAN relaxed. They are from PBE0 with 1/ε∞ of exact exchange, in one snapshot of PET-MAD's zero-point and 300 K vibrations. The channel's edges are HSE06's at r²SCAN's lattice, with the valence edge raised as spin–orbit coupling raises r²SCAN's. The code is our DFT code, but for the channel's lattice and spin–orbit shift and the glass's ε∞, which are VASP's.", "check_against_measurements": {"summary": "This method failed its check, against internal photoemission from one group on 12 channels and photoemission from seven groups on silicon. Between channels, a change in the insulator's conduction edge over the channel's valence edge was 0.68 eV off (root mean square), where 0.5 was allowed and predicting no change gives 0.70. A change of insulator was 0.69 eV off for electrons, against 0.64, and 0.87 for holes, against 0.92. Without silica, both were about twice as far off as predicting no change. Against internal photoemission, the conduction edges of insulators other than silica lay 0.5 eV too low on silicon, on average, and 0.5 eV too high on germanium. Barriers for holes were 0.7 eV too high on average, and Al₂O₃'s and HfO₂'s on silicon 0.9 to 2.3 eV too high. Nine of the alloy channels weren't compared, SiGe among them. The channel's gap, which the barrier for electrons subtracts, is unchecked, as are the density, the permittivity and the bonds.", "properties": {}}, "caveats": ["The potential feels no long-range field, and it sets where the ions near the interface end up, and so the interface's dipole. Melting eight pairs again in r²SCAN moved their mean barriers by up to 0.7 eV, and the standard errors leave that out.", "A stack has a gap if r²SCAN gives it over 0.3 eV at its one k-point. The others are averaged in, and the mean is unsound if they are the majority.", "By our own rule, a cell is partly crystallised if its cations' strongest Bragg peak is over half a perfect crystal's. Glassy ones have 0.15 to 0.4 of it, and some lie between.", "The hybrid's gaps of these glasses can miss those of real films by about 2 eV either way. Silica's is 9.9 eV against a measured 8.9 (Afanas'ev and Stesmans, 2000)."], "this_stack": {"electron_barrier_ev": 3.36, "hole_barrier_ev": 4.798, "r2scan_gap_at_one_k_point_ev": 1.665}, "mean_of_all_stacks": {"electron_barrier_ev": 3.791, "hole_barrier_ev": 4.368, "percent_with_a_gap": 90.0}, "partly_crystallised": false, "strongest_bragg_peak_of_the_cations": 0.174, "mean_atom_of_the_channel_faces": {"bonds_to_insulator_anions": 1.875, "bonds_to_insulator_cations": 0.0, "bonds_along_the_face": 0.0, "share_with_under_four_bonds": 0.125}, "largest_force_left_ev_angstrom": 0.161, "quench_ps": 13.8, "structure_from_learned_potential": {"lattice_angstrom": [[11.336, 0.0, 0.0], [0.0, 11.336, 0.0], [0.0, 0.0, 33.44]], "sites_fractional": [["Ga", 0.0134, 0.0402, 0.4266], ["Ga", 0.2434, 0.2167, 0.4187], ["Ga", 0.0565, 0.4937, 0.4322], ["Ga", 0.284, 0.8226, 0.4235], ["Ga", 0.4931, 0.0207, 0.4187], ["Ga", 0.7064, 0.2649, 0.42], ["Ga", 0.514, 0.5167, 0.4215], ["Ga", 0.718, 0.7079, 0.417], ["As", 0.1387, 0.3712, 0.3813], ["As", 0.3712, 0.1211, 0.3718], ["As", 0.1208, 0.8955, 0.3827], ["As", 0.3726, 0.6453, 0.3862], ["As", 0.615, 0.3912, 0.3726], ["As", 0.8638, 0.1405, 0.3861], ["As", 0.6307, 0.8832, 0.3846], ["As", 0.8871, 0.6111, 0.3869], ["Ga", 0.997, 0.2535, 0.3407], ["Ga", 0.2427, 0.9948, 0.3349], ["Ga", 0.9994, 0.7495, 0.3425], ["Ga", 0.2566, 0.5116, 0.3405], ["Ga", 0.5002, 0.2537, 0.3354], ["Ga", 0.7555, 0.0042, 0.3405], ["Ga", 0.5021, 0.7539, 0.3407], ["Ga", 0.7594, 0.5066, 0.3379], ["As", 0.125, 0.125, 0.2966], ["As", 0.375, 0.375, 0.2966], ["As", 0.125, 0.625, 0.2966], ["As", 0.375, 0.875, 0.2966], ["As", 0.625, 0.125, 0.2966], ["As", 0.875, 0.375, 0.2966], ["As", 0.625, 0.625, 0.2966], ["As", 0.875, 0.875, 0.2966], ["Ga", 0.0, 0.0, 0.2543], ["Ga", 0.25, 0.25, 0.2543], ["Ga", 0.0, 0.5, 0.2543], ["Ga", 0.25, 0.75, 0.2543], ["Ga", 0.5, 0.0, 0.2543], ["Ga", 0.75, 0.25, 0.2543], ["Ga", 0.5, 0.5, 0.2543], ["Ga", 0.75, 0.75, 0.2543], ["As", 0.125, 0.375, 0.2119], ["As", 0.375, 0.125, 0.2119], ["As", 0.125, 0.875, 0.2119], ["As", 0.375, 0.625, 0.2119], ["As", 0.625, 0.375, 0.2119], ["As", 0.875, 0.125, 0.2119], ["As", 0.625, 0.875, 0.2119], ["As", 0.875, 0.625, 0.2119], ["Ga", 0.0, 0.25, 0.1695], ["Ga", 0.25, 0.0, 0.1695], ["Ga", 0.0, 0.75, 0.1695], ["Ga", 0.25, 0.5, 0.1695], ["Ga", 0.5, 0.25, 0.1695], ["Ga", 0.75, 0.0, 0.1695], ["Ga", 0.5, 0.75, 0.1695], ["Ga", 0.75, 0.5, 0.1695], ["As", 0.125, 0.125, 0.1271], ["As", 0.375, 0.375, 0.1271], ["As", 0.125, 0.625, 0.1271], ["As", 0.375, 0.875, 0.1271], ["As", 0.625, 0.125, 0.1271], ["As", 0.875, 0.375, 0.1271], ["As", 0.625, 0.625, 0.1271], ["As", 0.875, 0.875, 0.1271], ["Ga", 0.0035, 0.998, 0.0869], ["Ga", 0.2577, 0.2455, 0.0842], ["Ga", 0.0101, 0.4897, 0.0861], ["Ga", 0.2548, 0.7427, 0.084], ["Ga", 0.5112, 0.9946, 0.082], ["Ga", 0.7545, 0.2467, 0.0834], ["Ga", 0.4977, 0.5031, 0.0823], ["Ga", 0.7434, 0.7532, 0.085], ["As", 0.1392, 0.3752, 0.0407], ["As", 0.3923, 0.1295, 0.042], ["As", 0.132, 0.8772, 0.0463], ["As", 0.3693, 0.6211, 0.0368], ["As", 0.6252, 0.3717, 0.041], ["As", 0.8821, 0.1123, 0.0418], ["As", 0.6276, 0.8644, 0.0354], ["As", 0.8831, 0.6242, 0.0503], ["Ga", 0.0454, 0.2109, 0.0085], ["Ga", 0.2747, 0.9881, 0.0059], ["Ga", 0.9895, 0.762, 0.0095], ["Ga", 0.2729, 0.4737, 0.9891], ["Ga", 0.4872, 0.2712, 0.9932], ["Ga", 0.7913, 0.9585, 0.9966], ["Ga", 0.4622, 0.7656, 0.9899], ["Ga", 0.7474, 0.5172, 0.0104], ["Zr", 0.2258, 0.2351, 0.835], ["O", 0.8832, 0.659, 0.6901], ["O", 0.3834, 0.9375, 0.4494], ["Si", 0.4728, 0.2632, 0.4673], ["O", 0.5568, 0.1758, 0.4366], ["O", 0.1004, 0.7444, 0.6907], ["O", 0.0327, 0.2542, 0.5471], ["Si", 0.8834, 0.677, 0.5166], ["O", 0.6852, 0.3499, 0.769], ["O", 0.7498, 0.049, 0.9556], ["O", 0.604, 0.4895, 0.6059], ["Zr", 0.1591, 0.2273, 0.5084], ["O", 0.7209, 0.4999, 0.8307], ["O", 0.4788, 0.7793, 0.6004], ["O", 0.4833, 0.8687, 0.8285], ["Si", 0.7304, 0.8153, 0.8752], ["O", 0.8218, 0.2701, 0.6926], ["O", 0.8908, 0.3256, 0.8839], ["Si", 0.2087, 0.2467, 0.7299], ["O", 0.434, 0.0529, 0.5325], ["Si", 0.0532, 0.5598, 0.939], ["Si", 0.615, 0.4578, 0.8608], ["O", 0.8082, 0.5356, 0.756], ["Si", 0.951, 0.9886, 0.6339], ["Si", 0.4982, 0.718, 0.5573], ["O", 0.0162, 0.2273, 0.9458], ["O", 0.8285, 0.7665, 0.7558], ["O", 0.1385, 0.8238, 0.8761], ["O", 0.2367, 0.0596, 0.8283], ["O", 0.6003, 0.6731, 0.6578], ["O", 0.7436, 0.3701, 0.4588], ["O", 0.9558, 0.4523, 0.9494], ["O", 0.628, 0.4859, 0.9078], ["Si", 0.4929, 0.8646, 0.7808], ["O", 0.629, 0.908, 0.6492], ["O", 0.6339, 0.2432, 0.6447], ["O", 0.9461, 0.8507, 0.6464], ["O", 0.4604, 0.4985, 0.6713], ["Si", 0.5024, 0.2104, 0.6266], ["O", 0.893, 0.3707, 0.8047], ["O", 0.2582, 0.608, 0.729], ["Si", 0.5892, 0.5362, 0.5603], ["Si", 0.9847, 0.7219, 0.6628], ["O", 0.0745, 0.2348, 0.7088], ["O", 0.8911, 0.1436, 0.7503], ["O", 0.0517, 0.681, 0.9671], ["O", 0.4119, 0.9714, 0.7642], ["Si", 0.8491, 0.1061, 0.7955], ["Si", 0.548, 0.3238, 0.7611], ["O", 0.8652, 0.3837, 0.5239], ["O", 0.2067, 0.1593, 0.8995], ["O", 0.7138, 0.1633, 0.8916], ["Si", 0.6406, 0.1812, 0.8513], ["O", 0.3145, 0.5806, 0.8051], ["Si", 0.1179, 0.1239, 0.9351], ["O", 0.1272, 0.6386, 0.4347], ["O", 0.2153, 0.8123, 0.4757], ["O", 0.3338, 0.2172, 0.4669], ["Si", 0.4257, 0.0934, 0.7413], ["O", 0.6903, 0.6971, 0.8971], ["O", 0.0721, 0.0115, 0.6073], ["Si", 0.1227, 0.9659, 0.5642], ["Si", 0.6332, 0.615, 0.9312], ["O", 0.0199, 0.6264, 0.7515], ["O", 0.9065, 0.8606, 0.9762], ["O", 0.823, 0.2243, 0.5792], ["Si", 0.7632, 0.4463, 0.4985], ["O", 0.4032, 0.2855, 0.6494], ["Zr", 0.3328, 0.9224, 0.5153], ["Si", 0.4129, 0.3723, 0.6867], ["Si", 0.785, 0.0899, 0.5694], ["O", 0.4374, 0.8632, 0.6716], ["O", 0.3568, 0.8812, 0.9775], ["O", 0.2321, 0.8753, 0.5627], ["O", 0.4509, 0.5791, 0.5552], ["O", 0.5975, 0.318, 0.8501], ["O", 0.2504, 0.3641, 0.5298], ["O", 0.4859, 0.1973, 0.7692], ["O", 0.4391, 0.7404, 0.7647], ["O", 0.9324, 0.4216, 0.5976], ["O", 0.6442, 0.0861, 0.5633], ["Si", 0.5889, 0.5331, 0.6517], ["O", 0.6287, 0.8811, 0.7658], ["Si", 0.9374, 0.1817, 0.7064], ["O", 0.8616, 0.852, 0.8879], ["O", 0.1942, 0.2636, 0.7764], ["O", 0.8265, 0.8076, 0.5106], ["O", 0.7295, 0.5992, 0.9663], ["O", 0.468, 0.3978, 0.4543], ["O", 0.7226, 0.1548, 0.8119], ["Si", 0.1457, 0.6875, 0.4799], ["O", 0.3794, 0.3682, 0.9734], ["O", 0.5, 0.5288, 0.8458], ["O", 0.4743, 0.0723, 0.6316], ["Si", 0.5279, 0.1508, 0.5457], ["O", 0.4671, 0.4317, 0.7748], ["O", 0.6338, 0.9173, 0.8848], ["O", 0.5436, 0.2383, 0.5081], ["O", 0.2924, 0.3572, 0.7113], ["O", 0.2001, 0.7687, 0.7691], ["O", 0.0893, 0.4232, 0.4826], ["O", 0.0809, 0.992, 0.9222], ["O", 0.1671, 0.1143, 0.9816], ["O", 0.0158, 0.6303, 0.6268], ["O", 0.7947, 0.2817, 0.9533], ["Si", 0.4011, 0.4736, 0.817], ["O", 0.1815, 0.5029, 0.9454], ["O", 0.572, 0.2047, 0.9537], ["Zr", 0.0077, 0.803, 0.9137], ["Si", 0.9537, 0.298, 0.8412], ["Si", 0.6933, 0.3187, 0.6803], ["Si", 0.7775, 0.4424, 0.7911], ["Si", 0.9129, 0.3271, 0.9314], ["O", 0.6939, 0.4595, 0.6742], ["O", 0.4493, 0.7984, 0.5222], ["Si", 0.9051, 0.9296, 0.5102], ["O", 0.9449, 0.1586, 0.8272], ["O", 0.1166, 0.1548, 0.4495], ["O", 0.5236, 0.068, 0.706], ["O", 0.9441, 0.0777, 0.6725], ["O", 0.8371, 0.0109, 0.6053], ["Si", 0.9155, 0.3206, 0.5631], ["O", 0.0875, 0.3297, 0.8485], ["Si", 0.5165, 0.9852, 0.6671], ["O", 0.8382, 0.9651, 0.7934], ["O", 0.8911, 0.6294, 0.562], ["O", 0.0176, 0.6909, 0.5001], ["O", 0.8335, 0.0437, 0.5263], ["Si", 0.1707, 0.4788, 0.521], ["O", 0.6123, 0.6244, 0.4435], ["O", 0.548, 0.3245, 0.7102], ["O", 0.0118, 0.9074, 0.5413], ["O", 0.5137, 0.6721, 0.9486], ["Si", 0.8828, 0.6458, 0.7389], ["O", 0.3464, 0.3592, 0.8372], ["O", 0.0119, 0.6259, 0.8989], ["Si", 0.1374, 0.6888, 0.7335], ["O", 0.1816, 0.0661, 0.5328], ["Si", 0.9859, 0.5527, 0.5877], ["O", 0.6472, 0.4532, 0.5272], ["Si", 0.538, 0.7942, 0.644], ["Si", 0.7566, 0.85, 0.786], ["Zr", 0.2273, 0.9718, 0.8777], ["O", 0.4876, 0.2421, 0.5804], ["Si", 0.5092, 0.9582, 0.8657], ["O", 0.3002, 0.1347, 0.7219], ["Si", 0.3131, 0.6753, 0.7691], ["O", 0.0991, 0.5231, 0.56], ["O", 0.8149, 0.5798, 0.4891], ["O", 0.5282, 0.0935, 0.8496], ["O", 0.7311, 0.7853, 0.8276], ["Si", 0.7026, 0.1724, 0.9401], ["O", 0.3949, 0.9517, 0.8934], ["O", 0.9477, 0.9534, 0.4654], ["O", 0.2323, 0.5971, 0.5035], ["O", 0.6376, 0.6737, 0.5552]]}, "structure_after_r2scan": {"lattice_angstrom": [[11.336, 0.0, 0.0], [0.0, 11.336, 0.0], [0.0, 0.0, 33.44]], "sites_fractional": [["Ga", 0.0127, 0.0352, 0.4262], ["Ga", 0.2414, 0.2127, 0.4188], ["Ga", 0.0539, 0.486, 0.4327], ["Ga", 0.2835, 0.8158, 0.4232], ["Ga", 0.4916, 0.0149, 0.4194], ["Ga", 0.7037, 0.2577, 0.4196], ["Ga", 0.5131, 0.5129, 0.4213], ["Ga", 0.7177, 0.7023, 0.4181], ["As", 0.1375, 0.3667, 0.3813], ["As", 0.3713, 0.1183, 0.3725], ["As", 0.1208, 0.8917, 0.383], ["As", 0.3719, 0.642, 0.3862], ["As", 0.6146, 0.3875, 0.3727], ["As", 0.8622, 0.1365, 0.3863], ["As", 0.6307, 0.8788, 0.3856], ["As", 0.8869, 0.6081, 0.3876], ["Ga", 0.9951, 0.2504, 0.3404], ["Ga", 0.2419, 0.9934, 0.3352], ["Ga", 0.9979, 0.7473, 0.3424], ["Ga", 0.2552, 0.509, 0.3406], ["Ga", 0.4983, 0.2515, 0.3354], ["Ga", 0.7531, 0.0017, 0.3405], ["Ga", 0.5012, 0.7525, 0.3406], ["Ga", 0.7588, 0.5053, 0.3383], ["As", 0.125, 0.125, 0.2966], ["As", 0.375, 0.375, 0.2966], ["As", 0.125, 0.625, 0.2966], ["As", 0.375, 0.875, 0.2966], ["As", 0.625, 0.125, 0.2966], ["As", 0.875, 0.375, 0.2966], ["As", 0.625, 0.625, 0.2966], ["As", 0.875, 0.875, 0.2966], ["Ga", 0.0, 0.0, 0.2543], ["Ga", 0.25, 0.25, 0.2543], ["Ga", 0.0, 0.5, 0.2543], ["Ga", 0.25, 0.75, 0.2543], ["Ga", 0.5, 0.0, 0.2543], ["Ga", 0.75, 0.25, 0.2543], ["Ga", 0.5, 0.5, 0.2543], ["Ga", 0.75, 0.75, 0.2543], ["As", 0.125, 0.375, 0.2119], ["As", 0.375, 0.125, 0.2119], ["As", 0.125, 0.875, 0.2119], ["As", 0.375, 0.625, 0.2119], ["As", 0.625, 0.375, 0.2119], ["As", 0.875, 0.125, 0.2119], ["As", 0.625, 0.875, 0.2119], ["As", 0.875, 0.625, 0.2119], ["Ga", 0.0, 0.25, 0.1695], ["Ga", 0.25, 0.0, 0.1695], ["Ga", 0.0, 0.75, 0.1695], ["Ga", 0.25, 0.5, 0.1695], ["Ga", 0.5, 0.25, 0.1695], ["Ga", 0.75, 0.0, 0.1695], ["Ga", 0.5, 0.75, 0.1695], ["Ga", 0.75, 0.5, 0.1695], ["As", 0.125, 0.125, 0.1271], ["As", 0.375, 0.375, 0.1271], ["As", 0.125, 0.625, 0.1271], ["As", 0.375, 0.875, 0.1271], ["As", 0.625, 0.125, 0.1271], ["As", 0.875, 0.375, 0.1271], ["As", 0.625, 0.625, 0.1271], ["As", 0.875, 0.875, 0.1271], ["Ga", 0.0029, 0.9976, 0.0868], ["Ga", 0.2555, 0.2461, 0.0845], ["Ga", 0.0084, 0.4912, 0.0862], ["Ga", 0.2543, 0.7423, 0.0839], ["Ga", 0.5099, 0.9943, 0.082], ["Ga", 0.7544, 0.2446, 0.0843], ["Ga", 0.4969, 0.5028, 0.0827], ["Ga", 0.7422, 0.7528, 0.0844], ["As", 0.1347, 0.3743, 0.0408], ["As", 0.3856, 0.1266, 0.0425], ["As", 0.1257, 0.8721, 0.0459], ["As", 0.3672, 0.6184, 0.0369], ["As", 0.6198, 0.3634, 0.0431], ["As", 0.8771, 0.1095, 0.0419], ["As", 0.6232, 0.863, 0.0348], ["As", 0.8775, 0.6191, 0.0494], ["Ga", 0.0388, 0.2098, 0.0098], ["Ga", 0.267, 0.9851, 0.0069], ["Ga", 0.9825, 0.7573, 0.0092], ["Ga", 0.2684, 0.4704, 0.9899], ["Ga", 0.4816, 0.2665, 0.9953], ["Ga", 0.7872, 0.9566, 0.9963], ["Ga", 0.457, 0.7639, 0.99], ["Ga", 0.7426, 0.5035, 0.0117], ["Zr", 0.2081, 0.2281, 0.8353], ["O", 0.8668, 0.6577, 0.69], ["O", 0.3812, 0.9309, 0.4496], ["Si", 0.4696, 0.2597, 0.4675], ["O", 0.5553, 0.1698, 0.4384], ["O", 0.0861, 0.7372, 0.6895], ["O", 0.0283, 0.2435, 0.5468], ["Si", 0.8839, 0.6697, 0.5155], ["O", 0.6667, 0.3441, 0.7681], ["O", 0.7519, 0.0496, 0.9553], ["O", 0.5986, 0.4764, 0.6037], ["Zr", 0.1573, 0.2212, 0.5081], ["O", 0.7043, 0.4922, 0.8299], ["O", 0.4714, 0.7623, 0.6023], ["O", 0.4725, 0.8556, 0.8304], ["Si", 0.7235, 0.8058, 0.8763], ["O", 0.804, 0.2497, 0.6936], ["O", 0.8763, 0.3213, 0.8835], ["Si", 0.1917, 0.2325, 0.7304], ["O", 0.4273, 0.0484, 0.53], ["Si", 0.048, 0.5547, 0.9388], ["Si", 0.5969, 0.4513, 0.8595], ["O", 0.7929, 0.5297, 0.7555], ["Si", 0.941, 0.979, 0.6322], ["Si", 0.4954, 0.7107, 0.558], ["O", 0.0021, 0.2216, 0.9455], ["O", 0.825, 0.7588, 0.7586], ["O", 0.1309, 0.8201, 0.8769], ["O", 0.2253, 0.0529, 0.8296], ["O", 0.5822, 0.6487, 0.6604], ["O", 0.7433, 0.3635, 0.458], ["O", 0.949, 0.448, 0.9488], ["O", 0.609, 0.4835, 0.9061], ["Si", 0.481, 0.8506, 0.7826], ["O", 0.6173, 0.8843, 0.6541], ["O", 0.6173, 0.2188, 0.6457], ["O", 0.9348, 0.8401, 0.6433], ["O", 0.4436, 0.4691, 0.6659], ["Si", 0.4873, 0.1825, 0.6271], ["O", 0.8755, 0.3627, 0.8038], ["O", 0.2465, 0.5985, 0.7272], ["Si", 0.5876, 0.5296, 0.5587], ["Si", 0.9704, 0.7134, 0.6616], ["O", 0.0577, 0.2189, 0.7098], ["O", 0.8767, 0.1242, 0.7507], ["O", 0.0454, 0.6763, 0.9667], ["O", 0.4004, 0.9583, 0.7666], ["Si", 0.8351, 0.0965, 0.7967], ["Si", 0.5304, 0.3121, 0.7607], ["O", 0.8656, 0.3796, 0.5227], ["O", 0.1921, 0.1548, 0.8999], ["O", 0.6995, 0.1605, 0.8921], ["Si", 0.6275, 0.1752, 0.8515], ["O", 0.2937, 0.5684, 0.8037], ["Si", 0.105, 0.1194, 0.9361], ["O", 0.1306, 0.6275, 0.4355], ["O", 0.2155, 0.803, 0.4759], ["O", 0.3308, 0.2136, 0.4672], ["Si", 0.4099, 0.0789, 0.7427], ["O", 0.6953, 0.6905, 0.9017], ["O", 0.0641, 0.0044, 0.6071], ["Si", 0.1178, 0.9594, 0.564], ["Si", 0.621, 0.6079, 0.9317], ["O", 0.0083, 0.6121, 0.7489], ["O", 0.8984, 0.8542, 0.9757], ["O", 0.8148, 0.2174, 0.5766], ["Si", 0.764, 0.4412, 0.4969], ["O", 0.3851, 0.2487, 0.6516], ["Zr", 0.3277, 0.9151, 0.5148], ["Si", 0.3957, 0.3479, 0.6849], ["Si", 0.778, 0.0825, 0.5671], ["O", 0.4226, 0.8406, 0.6735], ["O", 0.3493, 0.8781, 0.9787], ["O", 0.228, 0.8695, 0.5631], ["O", 0.4497, 0.5722, 0.5531], ["O", 0.5795, 0.3106, 0.8498], ["O", 0.2476, 0.3553, 0.5317], ["O", 0.4723, 0.1841, 0.7695], ["O", 0.4248, 0.7278, 0.7663], ["O", 0.9269, 0.411, 0.5967], ["O", 0.637, 0.0785, 0.5614], ["Si", 0.5742, 0.5106, 0.6498], ["O", 0.617, 0.8643, 0.7674], ["Si", 0.9218, 0.1639, 0.7067], ["O", 0.8552, 0.8494, 0.8862], ["O", 0.1772, 0.2555, 0.7767], ["O", 0.8255, 0.7994, 0.5095], ["O", 0.7079, 0.5824, 0.9687], ["O", 0.4657, 0.3936, 0.454], ["O", 0.7108, 0.1527, 0.8122], ["Si", 0.1471, 0.6778, 0.4803], ["O", 0.3794, 0.3689, 0.9751], ["O", 0.4828, 0.5215, 0.8433], ["O", 0.465, 0.0432, 0.6309], ["Si", 0.5203, 0.1445, 0.5448], ["O", 0.4457, 0.4177, 0.7737], ["O", 0.6241, 0.9052, 0.8861], ["O", 0.5356, 0.2399, 0.5097], ["O", 0.2757, 0.3402, 0.7102], ["O", 0.1849, 0.7574, 0.7675], ["O", 0.0899, 0.4152, 0.4836], ["O", 0.0726, 0.985, 0.9245], ["O", 0.157, 0.1135, 0.9823], ["O", 0.003, 0.6163, 0.6277], ["O", 0.7824, 0.2832, 0.9533], ["Si", 0.3823, 0.4634, 0.8158], ["O", 0.1757, 0.4979, 0.9463], ["O", 0.5645, 0.1947, 0.9564], ["Zr", 0.9981, 0.7964, 0.9136], ["Si", 0.9379, 0.2932, 0.8406], ["Si", 0.676, 0.2974, 0.6803], ["Si", 0.7604, 0.4354, 0.79], ["Si", 0.9019, 0.324, 0.931], ["O", 0.6776, 0.4372, 0.6732], ["O", 0.4494, 0.7973, 0.5243], ["Si", 0.9032, 0.9216, 0.5091], ["O", 0.932, 0.1525, 0.8275], ["O", 0.115, 0.1497, 0.4497], ["O", 0.5038, 0.0508, 0.7065], ["O", 0.9314, 0.0618, 0.6725], ["O", 0.8275, 0.0049, 0.604], ["Si", 0.9113, 0.3116, 0.5616], ["O", 0.0715, 0.327, 0.8478], ["Si", 0.5016, 0.9624, 0.6688], ["O", 0.8192, 0.9558, 0.798], ["O", 0.8881, 0.621, 0.5609], ["O", 0.0191, 0.684, 0.5005], ["O", 0.8285, 0.0346, 0.5248], ["Si", 0.1697, 0.4707, 0.5222], ["O", 0.6098, 0.6208, 0.4441], ["O", 0.5306, 0.3071, 0.7099], ["O", 0.0068, 0.9001, 0.5415], ["O", 0.5033, 0.6724, 0.9474], ["Si", 0.8707, 0.6383, 0.7385], ["O", 0.33, 0.3506, 0.8378], ["O", 0.0064, 0.6206, 0.8986], ["Si", 0.1246, 0.6778, 0.7314], ["O", 0.1764, 0.0591, 0.533], ["Si", 0.9799, 0.5422, 0.5872], ["O", 0.6483, 0.45, 0.5255], ["Si", 0.5256, 0.7722, 0.6466], ["Si", 0.7452, 0.8372, 0.7881], ["Zr", 0.2191, 0.9673, 0.8796], ["O", 0.4738, 0.2237, 0.5819], ["Si", 0.5006, 0.9476, 0.8666], ["O", 0.2824, 0.1187, 0.7249], ["Si", 0.2976, 0.6643, 0.7682], ["O", 0.0971, 0.5151, 0.5612], ["O", 0.8169, 0.5735, 0.4875], ["O", 0.5203, 0.0815, 0.8493], ["O", 0.7184, 0.7695, 0.8292], ["Si", 0.6946, 0.1698, 0.9407], ["O", 0.3871, 0.9465, 0.8949], ["O", 0.9498, 0.9457, 0.4651], ["O", 0.232, 0.5894, 0.5054], ["O", 0.6354, 0.6679, 0.557]]}, "definitions": "The barrier for holes is the channel's valence edge less the insulator's, and that for electrons is the insulator's conduction edge less the channel's. By our own rule, the glass's valence edge passes over one filled level for every 20 anions, which in oxides usually puts it 0.2 to 0.7 eV under the highest, and with nitrogen can put it further. Its conduction edge passes over up to as many empty levels that are spread over fewer than ten atoms.", "run_times": ["r²SCAN and HSE06 on the channel's crystal in our DFT code (8 atoms): 46 s on 16 vCPUs (Intel Xeon).", "melt, quench and vibrations of the glass with PET-MAD, 6 runs (114 atoms): 2,374 to 2,482 s each on 4 vCPUs (AMD EPYC).", "r²SCAN relaxation of the glass in our DFT code, 6 runs (114 atoms): 124 to 277 s each on 16 vCPUs (AMD EPYC, Intel Xeon).", "levels of the glass in our DFT code, once with HSE06 and twice with dielectric-dependent PBE0, 6 runs (114 atoms): 188 to 464 s each on 16 vCPUs (AMD EPYC, Intel Xeon).", "melt and quench of the insulator on the channel with PET-MAD, 10 runs (244 atoms): 585 to 1,295 s each on 16 vCPUs (AMD EPYC, Intel Xeon).", "r²SCAN relaxation of the stack in our DFT code, 10 runs (244 atoms): 261 to 763 s each on 16 vCPUs (AMD EPYC, Intel Xeon)."]}